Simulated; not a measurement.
{"defect": "interstitial H", "place": "3.0 Å into the amorphous Al₂O₃ from interface 1, amorphous Al₂O₃ under amorphous SiO₂", "stack": "amorphous Al₂O₃ on amorphous SiO₂", "series": ["interstitial H in a stack of amorphous Al₂O₃ on amorphous SiO₂, by its depth at interface 1, amorphous Al₂O₃ under amorphous SiO₂"], "model": "The clean cell has 235 atoms and is 11.0 × 11.0 Å in the plane. It repeats 11 Å of amorphous Al₂O₃ and 13 Å of amorphous SiO₂, with no vacuum. The periodic stack has 11 Å of amorphous Al₂O₃ and 13 Å of amorphous SiO₂, with two abrupt interfaces and no hydrogen. Both glasses were melted and quenched together, with walls to keep their cations from mixing, on the learned potential NEP89, and then annealed on the learned potential PET-MAD, while a restraint kept the layers from polarising along the normal. This one was chosen from 8 that r²SCAN relaxed, by their energies, gaps, built-in fields and odd coordinations. r²SCAN aged it by keeping whichever of 140 local disturbances lowered it, and relaxed its atoms and its period at a fixed area. It is one model of many possible local structures.", "method": "Plane-wave PAW DFT in our DFT code, with waves that fade out about a cutoff of 510 eV and end at 561, the one k-point (¼, ¼, ¼) and 0.01 eV of Gaussian smearing. The meta-GGA r²SCAN and the screened hybrid HSE06 each relaxed all the atoms, at a fixed lattice. The learned potential PET-MAD, which knows no charge, relaxed 70 starts near this site and proposed 26 forms. Rough neutral single points, and then the relaxed states' orbitals, suggested which charges could be stable with the Fermi level between about -0.3 and 5.7 eV on HSE06's scale below. No charge past ±4 was tried, nor past ±2 in a cell that differs from the clean one only by an O atom or an added H. r²SCAN relaxed the likeliest forms, and some that were built by rule, with the charge +1, 0 or −1. In each charge that it held, it also relaxed any new form among the lowest two that another learned potential found from those forms and 32 or more distortions. That search had two rounds, whose starts and forms are counted together, repeats included. The second had more and other distortions, and handed up to twice as many forms to r²SCAN. HSE06 relaxed the lowest of them and further starts, with the charge +1, 0 or −1. Each charge's lowest state was then solved again, in every functional, with a free spin and a search for lower electronic states. A charge counts only if it stays at the defect. Its periodic images are removed by this study's own solution of Komsa and Pasquarello's model, with a Gaussian charge and a fitted dipole between layers of calculated permittivity, lined up at the far atoms. As a check, HSE06 relaxed each state again in a cell of twice the area, without that search. A layer's band edges are calculated apart, in the same functional on a k-mesh, and lined up by the potential at its inner atoms. They are the bulk material's, and lack a thin layer's confinement, though a monolayer's are those of the lone sheet. A crystal's have r²SCAN's shift from spin–orbit coupling, which nothing else has, and a glass's lie in the tails of its bands. No energy has vibrations or temperature.", "known_errors": "Against 10 measured levels of dangling bonds at Si and SiC under SiO₂, HSE06 was 0.58 eV off on average (28% of the gap). That failed our check, as it did no better between like cases than predicting no change. On Si its +1/0 levels were on average 0.31 eV too low (28%), and its 0/−1 levels 0.13 eV too high (12%). On SiC those of a C adatom over a second-layer C, which may not be the measured centre, were 2.01 eV too high (62%). Against 46 measured levels of main-group defects in bulk crystals, placed in the middle of such stacks' channels, HSE06 gave a value for 43, and was 0.13 eV off on average (7% of the gap). That missed our marks, but beat predicting no change between like cases. Against 24 measured levels of transition metals placed likewise, HSE06 was 0.18 eV off on average (13% of the gap). That passed our check. Against 9 measured levels in insulators, which are less surely assigned, HSE06 gave a value for 7, and was 0.54 eV off on average (8% of the insulator's calculated gap), mostly too low. That missed our marks, but beat predicting no change between like cases. Against 36 measured valence offsets at insulators, HSE06 was 0.73 eV off on average (36% of their size), mostly too low. That missed our marks, but beat predicting no change between like cases. HSE06's isotropic hyperfine couplings were a median of 22% from 9 measured ones. That missed our marks, but beat predicting no change between like cases. A 4×4 k-mesh moved r²SCAN's formation energies of seven defects by up to 0.03 eV (about 1%) in a stack on Si that is 12 Å wide, and a Si vacancy's by 0.18 eV (about 5%) in one of 11 Å. The search for forms had one round unless the method says two, and it can miss a lower one, above all in a glass. After one round, a harder search put some charge over 0.1 eV lower in r²SCAN in 18 of 70 random defects, by 0.55 eV on average (19% of those formation energies) and up to 1.3. After two, a third round did so in 8 of 50 others, by 0.47 eV on average (23% of those formation energies) and up to 1.0. A state with fewer than two unpaired electrons had our DFT code's light search for lower electronic states, and its standard one lowered none of 180 such states. In 139 defects, VASP's r²SCAN levels on the same structures differed by 0.02 eV on average (0.8% of the first layer's HSE06 gap).", "notes": ["In HSE06 these atoms have left their sites in the clean stack, by up to 1.5 Å: in charge 0, O94. The energies and levels of such a charge include that rearrangement.", "In charge 0 the atoms ended in different forms in HSE06 and r²SCAN, so part of their difference is one of structure.", "In HSE06's charge 0 the H is no atom or hydride, but still a proton on an anion, and each electron beyond charge +1 lies on the stack's own atoms beside it.", "In charge +1 it lies 5.6 Å into the amorphous Al₂O₃ from interface 1, amorphous Al₂O₃ under amorphous SiO₂.", "In the cell of twice the area, the stack rearranged far from the defect in charge +1, so that gives no check."], "conventions": "Edges, levels and orbitals count from each functional's own valence edge of amorphous Al₂O₃, where that layer comes nearest to the defect. A formation energy has the Fermi level there, and exchanges atoms with H₂ molecules. Atoms keep their numbers in the clean stack. The near atoms' places count from the defect's centre, with z across the layers. Each is at its periodic image nearest that, so a bond may cross the cell's edge. An IAO charge is an atom's charge in our DFT code's intrinsic atomic orbitals. A distortion includes any shift of whole layers against each other, which so small a cell can exaggerate.", "band_edges_eV": {"HSE06": {"amorphous Al₂O₃": {"valence": 0.0, "conduction": 5.44}, "amorphous SiO₂": {"valence": -0.52, "conduction": 6.95}}, "HISS": {"amorphous Al₂O₃": {"valence": 0.0, "conduction": 6.51}, "amorphous SiO₂": {"valence": -0.51, "conduction": 8.03}}, "TASK": {"amorphous Al₂O₃": {"valence": 0.0, "conduction": 6.12}, "amorphous SiO₂": {"valence": -0.52, "conduction": 7.98}}, "r²SCAN": {"amorphous Al₂O₃": {"valence": 0.0, "conduction": 4.37}, "amorphous SiO₂": {"valence": -0.51, "conduction": 5.85}}}, "lowest held charges as the Fermi level rises through the gap of amorphous Al₂O₃": {"HSE06": ["+1", "−1"], "HISS": ["+1", "−1"], "TASK": ["+1", "−1"], "r²SCAN": ["+1", "−1"]}, "charge_transition_levels": [{"charges": "+1/0", "eV": {"HSE06": 4.7, "HISS": 5.38, "TASK": 4.2, "r²SCAN": 3.95}, "against amorphous Al₂O₃": {"in the gap": ["HSE06", "HISS", "TASK", "r²SCAN"]}, "in_HSE06": {"both_charges_can_be_the_lowest": false, "note": "The two charges differ in their bonds, so the distortion and any relaxation energy include that rebonding, which may have a barrier.", "from the edges of amorphous Al₂O₃, eV": {"over_valence": 4.7, "under_conduction": 0.74}, "from the edges of amorphous SiO₂, eV": {"over_valence": 5.22, "under_conduction": 2.25}, "at the fixed atoms of charge 0": {"vertical_level_eV": 1.32, "relaxation_energy_eV": 3.39}}}, {"charges": "+1/−1", "eV": {"HSE06": 3.77, "HISS": 4.46, "TASK": 3.16, "r²SCAN": 2.85}, "against amorphous Al₂O₃": {"in the gap": ["HSE06", "HISS", "TASK", "r²SCAN"]}, "in_HSE06": {"both_charges_can_be_the_lowest": true, "note": "The two charges differ in their bonds, so the distortion and any relaxation energy include that rebonding, which may have a barrier.", "from the edges of amorphous Al₂O₃, eV": {"over_valence": 3.77, "under_conduction": 1.66}, "from the edges of amorphous SiO₂, eV": {"over_valence": 4.29, "under_conduction": 3.18}}}, {"charges": "0/−1", "eV": {"HSE06": 2.85, "HISS": 3.54, "TASK": 2.12, "r²SCAN": 1.75}, "against amorphous Al₂O₃": {"in the gap": ["HSE06", "HISS", "TASK", "r²SCAN"]}, "in_HSE06": {"both_charges_can_be_the_lowest": false, "mass_weighted_distortion_angstrom_root_u": 16.5, "note": "The two charges differ in their bonds, so the distortion and any relaxation energy include that rebonding, which may have a barrier.", "from the edges of amorphous Al₂O₃, eV": {"over_valence": 2.85, "under_conduction": 2.59}, "from the edges of amorphous SiO₂, eV": {"over_valence": 3.36, "under_conduction": 4.11}, "at the fixed atoms of charge 0": {"vertical_level_eV": 5.58, "relaxation_energy_eV": 2.74}, "at the fixed atoms of charge −1": {"vertical_level_eV": 0.03, "relaxation_energy_eV": 2.82}, "eV in a cell of twice the area": 2.79}}], "U = E(q+1) + E(q−1) − 2E(q), in eV, by q": {"0": {"HSE06": -1.86, "HISS": -1.84, "TASK": -2.08, "r²SCAN": -2.2}}, "charge_states": [{"charge": "+1", "formation_energy_eV": {"HSE06": -3.12, "HISS": -3.73, "r²SCAN": -2.15}, "in_HSE06": {"net_spin_moment_mu_B": 0, "atoms": [{"atom": "H236", "bonds_angstrom": {"O189": 0.957}, "iao_charge": 0.4}, {"atom": "Al30", "bonds_angstrom": {"O177": 1.721, "O60": 1.78, "O96": 1.788, "O175": 1.79}, "bond_angles_degrees": [95.5, 99.1, 106.1, 114.2, 119.8, 123.6], "iao_charge": 1.36, "iao_charge_in_the_clean_stack": 1.33}, {"atom": "O194", "bonds_angstrom": {"Al13": 1.758, "Al34": 1.759, "Al2": 2.056}, "bond_angles_degrees": [87.9, 119.9, 141.2], "iao_charge": -0.89, "iao_charge_in_the_clean_stack": -0.9}, {"atom": "Al34", "bonds_angstrom": {"O106": 1.709, "O71": 1.711, "O194": 1.759, "O62": 1.786}, "bond_angles_degrees": [87.4, 99.8, 108.0, 111.8, 120.3, 128.9], "iao_charge": 1.32, "iao_charge_in_the_clean_stack": 1.36}, {"atom": "O189", "bonds_angstrom": {"H236": 0.957, "Al26": 1.751, "Al15": 1.982}, "bond_angles_degrees": [106.3, 120.5, 132.1], "iao_charge": -0.77, "iao_charge_in_the_clean_stack": -0.94}, {"atom": "Al37", "bonds_angstrom": {"O101": 1.711, "O221": 1.817, "O99": 1.833, "O100": 1.955, "O190": 2.121}, "iao_charge": 1.36, "iao_charge_in_the_clean_stack": 1.35}, {"atom": "O197", "bonds_angstrom": {"Si155": 1.627, "Al27": 1.711}, "bond_angles_degrees": [165.7], "iao_charge": -0.94, "iao_charge_in_the_clean_stack": -0.89}], "new_bonds_angstrom": {"Al2–O110": 2.06, "Al3–O74": 2.03, "Al15–O189": 1.98, "Al18–O92": 2.03, "Al34–O194": 1.76, "Al37–O190": 2.12, "O189–H236": 0.96}, "broken_bonds_angstrom": {"Al30–O194": 3.1, "Al34–O189": 3.41, "Al37–O197": 3.33}, "largest_move_of_a_host_atom_angstrom": {"within 5 Å": 1.28, "beyond": 0.87}, "included_correction_for_periodic_images_eV": 0.07, "near_atoms_angstrom": {"O94": [-0.56, -1.23, 1.32], "O62": [1.42, 1.64, 0.68], "Al6": [1.04, -0.65, 2.04], "O75": [-0.04, -2.26, -1.13], "Al52": [-0.05, 2.21, 1.52], "O98": [1.69, -2.0, 0.93], "O116": [-1.58, 2.23, 0.63], "H236": [0.87, 0.87, -2.54], "Al23": [0.09, -2.77, 0.62], "Al26": [0.91, -1.51, -2.35], "O189": [1.48, 0.13, -2.6], "O86": [0.21, 1.01, 2.81], "O205": [-2.22, 1.67, -1.67], "Al34": [1.8, 2.86, -0.58], "Al47": [-3.25, 1.48, -0.07], "O71": [0.33, 3.59, -1.06], "O206": [0.31, -1.43, 3.52], "O106": [2.39, 2.37, -2.1], "Al2": [3.1, 1.99, 1.57], "Al15": [3.3, 0.91, -2.67], "O194": [2.61, 3.78, 0.68], "O96": [3.18, -4.48, 0.29], "Al13": [2.05, 5.4, 1.08], "O177": [4.4, 4.16, -1.31], "O175": [4.26, -4.02, -2.17], "Al30": [4.4, -5.19, -0.82], "O60": [-5.09, -5.29, 0.11], "O99": [-3.46, -1.61, -7.59], "O221": [-3.94, -4.17, -6.83], "Al27": [-3.36, 5.16, -6.49], "O100": [-1.85, -3.4, -8.12], "O197": [-2.63, 4.67, -7.96], "Al37": [-3.78, -3.23, -8.37], "O190": [5.37, -2.19, -8.49], "Si155": [-2.22, 3.91, -9.34], "O101": [-4.25, -3.99, -9.83]}}, "higher_forms_without_the_electronic_search": {"r²SCAN": [{"eV_higher": 0.36, "net_spin_moment_mu_B": 0, "new_bonds_angstrom": {"Al16–O123": 2.14, "Al18–O92": 2.2, "Al33–O113": 1.9, "Al39–O58": 1.88, "Al52–O94": 2.03, "O94–H236": 0.98}, "broken_bonds_angstrom": {"Al23–O94": 3.35, "Al33–O58": 3.77, "Al39–O94": 3.08}}, {"eV_higher": 0.4, "net_spin_moment_mu_B": 0, "new_bonds_angstrom": {"O94–H236": 0.97}}, {"eV_higher": 0.48, "net_spin_moment_mu_B": 0, "new_bonds_angstrom": {"O189–H236": 0.99}}, {"eV_higher": 0.54, "net_spin_moment_mu_B": 0, "new_bonds_angstrom": {"O98–H236": 0.99}}, {"eV_higher": 0.65, "net_spin_moment_mu_B": 0, "new_bonds_angstrom": {"Al2–O110": 2.09, "Al2–O166": 2.23, "Al3–O74": 2.03, "Al15–O189": 1.88, "Al18–O92": 2.05, "Al22–O54": 2.26, "Al28–O189": 2.05, "Al34–O194": 1.78, "O188–H236": 0.97}, "broken_bonds_angstrom": {"Al30–O194": 3.1, "Al34–O189": 3.77, "Al36–O175": 2.34, "Al37–O197": 3.1}}, {"eV_higher": 1.11, "net_spin_moment_mu_B": 0, "new_bonds_angstrom": {"O62–H236": 1.08}}]}}, {"charge": "0", "formation_energy_eV": {"HSE06": 1.58, "HISS": 1.65, "r²SCAN": 1.8}, "in_HSE06": {"net_spin_moment_mu_B": 1, "atoms": [{"atom": "H236", "bonds_angstrom": {"O94": 0.973}, "iao_charge": 0.39}, {"atom": "Al23", "bonds_angstrom": {"O98": 1.811, "O218": 1.813, "O75": 1.851, "O58": 1.95}, "bond_angles_degrees": [77.3, 90.4, 91.4, 99.5, 125.1, 168.1], "iao_charge": 1.11, "iao_charge_in_the_clean_stack": 1.32}, {"atom": "Al39", "bonds_angstrom": {"O196": 1.725, "O122": 1.806, "O206": 1.866, "O213": 1.887}, "bond_angles_degrees": [82.0, 98.0, 100.0, 101.7, 105.8, 151.9], "iao_charge": 1.14, "iao_charge_in_the_clean_stack": 1.32}, {"atom": "O94", "bonds_angstrom": {"H236": 0.973, "Al6": 1.801, "Al52": 1.975}, "bond_angles_degrees": [96.7, 114.1, 117.3], "iao_charge": -0.8, "iao_charge_in_the_clean_stack": -0.92}], "new_bonds_angstrom": {"Al52–O94": 1.98, "O94–H236": 0.97}, "broken_bonds_angstrom": {"Al23–O94": 3.17, "Al39–O94": 3.01}, "largest_move_of_a_host_atom_angstrom": {"within 5 Å": 1.56, "beyond": 0.58}, "hirshfeld_spins": {"Al23": 0.32, "Al39": 0.26, "O58": 0.06, "O206": 0.05}, "hyperfine_couplings_MHz": [{"atom": "Al23", "isotope": "Al-27", "isotropic": 493.5, "principal_values": [462.8, 463.7, 554.1]}, {"atom": "Al39", "isotope": "Al-27", "isotropic": 304.0, "principal_values": [280.5, 281.4, 350.0]}, {"atom": "O206", "isotope": "O-17", "isotropic": -72.9, "principal_values": [-85.1, -67.1, -66.5]}, {"atom": "O58", "isotope": "O-17", "isotropic": -52.2, "principal_values": [-68.7, -44.1, -43.9]}], "localised_orbitals": [{"eV": 2.26, "spin": "up", "filling": 1.0, "share_on_the_near_atoms": 0.47, "largest_shares": {"Al23": 0.31, "Al39": 0.24, "O58": 0.07, "O213": 0.06}}, {"eV": 5.13, "spin": "down", "filling": 0.0, "share_on_the_near_atoms": 0.41, "largest_shares": {"Al23": 0.25, "Al39": 0.21, "O58": 0.06, "O213": 0.06}}], "included_correction_for_periodic_images_eV": -0.01, "near_atoms_angstrom": {"H236": [0.0, 0.0, 0.0], "O94": [-0.13, 0.17, 0.95], "O189": [0.84, 0.28, -1.6], "Al6": [1.1, -0.49, 2.09], "Al52": [0.06, 2.06, 1.47], "O75": [-0.11, -2.36, -0.96], "Al26": [0.8, -1.36, -2.06], "Al34": [1.43, 1.83, -1.18], "O62": [1.68, 2.03, 0.58], "O98": [1.47, -2.02, 1.1], "O116": [-1.55, 2.35, 0.61], "Al23": [-0.03, -2.99, 0.77], "O205": [-2.16, 1.61, -1.67], "O86": [0.47, 1.21, 2.97], "Al47": [-3.17, 1.48, -0.1], "O71": [0.39, 3.22, -1.4], "O206": [0.07, -1.3, 3.38], "Al39": [-1.63, -1.72, 2.76], "O213": [-3.05, -1.52, 1.52], "O58": [-1.69, -3.77, 0.11], "O122": [-2.61, -0.51, 3.68], "O218": [0.56, -4.63, 1.25], "O196": [-2.02, -3.11, 3.7]}}, "change of HSE06's formation energy in a cell of twice the area, eV": 0.05, "higher_forms_without_the_electronic_search": {"HSE06": [{"eV_higher": 0.32, "net_spin_moment_mu_B": 1, "new_bonds_angstrom": {"O94–H236": 0.97}, "broken_bonds_angstrom": {"Al8–O116": 2.6, "Al23–O94": 2.48}}], "r²SCAN": [{"eV_higher": 0.11, "net_spin_moment_mu_B": 1, "new_bonds_angstrom": {"O94–H236": 0.97}, "broken_bonds_angstrom": {"Al8–O116": 2.6, "Al23–O94": 2.45}}, {"eV_higher": 0.27, "net_spin_moment_mu_B": 1}, {"eV_higher": 0.59, "net_spin_moment_mu_B": 1, "new_bonds_angstrom": {"Al3–O74": 2.03, "Al15–O189": 2.14, "Al37–O190": 2.09, "Al46–O92": 2.07}, "broken_bonds_angstrom": {"Al37–O197": 3.28}}]}}, {"charge": "−1", "formation_energy_eV": {"HSE06": 4.43, "HISS": 5.19, "r²SCAN": 3.55}, "in_HSE06": {"net_spin_moment_mu_B": 0, "atoms": [{"atom": "H236", "bonds_angstrom": {"Al34": 1.752, "Al52": 1.838}, "bond_angles_degrees": [95.4], "iao_charge": -0.25}, {"atom": "Al37", "bonds_angstrom": {"O101": 1.723, "O221": 1.811, "O99": 1.828, "O100": 1.961, "O190": 2.094}, "iao_charge": 1.35, "iao_charge_in_the_clean_stack": 1.35}, {"atom": "O197", "bonds_angstrom": {"Si155": 1.619, "Al27": 1.722}, "bond_angles_degrees": [164.5], "iao_charge": -0.94, "iao_charge_in_the_clean_stack": -0.89}], "new_bonds_angstrom": {"Al3–O74": 2.02, "Al15–O189": 1.95, "Al34–H236": 1.75, "Al37–O190": 2.09, "Al46–O92": 2.0, "Al52–H236": 1.84}, "broken_bonds_angstrom": {"Al37–O197": 3.27}, "largest_move_of_a_host_atom_angstrom": {"within 5 Å": 0.73, "beyond": 0.97}, "localised_orbitals": [{"eV": 0.84, "spin": "both", "filling": 1.0, "share_on_the_near_atoms": 0.87, "largest_shares": {"H236": 0.44, "O62": 0.14, "O116": 0.1}}], "included_correction_for_periodic_images_eV": 0.11, "near_atoms_angstrom": {"H236": [0.11, 0.94, -0.15], "O94": [-0.6, -1.34, 1.35], "Al34": [1.36, 1.74, -1.08], "Al6": [1.0, -0.76, 2.13], "Al52": [0.14, 2.13, 1.25], "O75": [-0.04, -2.28, -1.13], "O189": [1.43, 0.32, -2.24], "Al26": [0.94, -1.34, -2.22], "O98": [1.69, -2.03, 0.96], "O86": [0.26, 0.98, 2.65], "O62": [1.87, 2.05, 0.66], "Al23": [0.09, -2.8, 0.61], "O116": [-1.63, 2.3, 0.64], "O205": [-2.16, 1.63, -1.71], "O71": [0.38, 3.21, -1.33], "Al47": [-3.19, 1.45, -0.07], "O206": [0.12, -1.49, 3.56], "O99": [-3.46, -1.54, -7.54], "O221": [-3.96, -4.08, -6.77], "O100": [-1.88, -3.33, -8.1], "Al27": [-3.36, 5.25, -6.47], "Al37": [-3.82, -3.15, -8.32], "O197": [-2.69, 4.8, -7.99], "O190": [5.38, -2.09, -8.44], "Si155": [-2.24, 3.99, -9.32], "O101": [-4.27, -3.9, -9.8]}}, "change of HSE06's formation energy in a cell of twice the area, eV": 0.0, "higher_forms_without_the_electronic_search": {"HSE06": [{"eV_higher": 0.22, "net_spin_moment_mu_B": 0, "new_bonds_angstrom": {"Al3–O74": 2.0, "Al15–O189": 1.88, "Al28–O189": 1.92, "Al34–H236": 1.63, "Al37–O190": 2.11, "Al46–O92": 2.12}, "broken_bonds_angstrom": {"Al34–O189": 2.76, "Al37–O197": 3.27}}], "r²SCAN": [{"eV_higher": 0.18, "net_spin_moment_mu_B": 0, "new_bonds_angstrom": {"Al3–O74": 2.01, "Al15–O189": 1.88, "Al28–O189": 1.92, "Al34–H236": 1.64, "Al37–O190": 2.11, "Al46–O92": 2.13}, "broken_bonds_angstrom": {"Al34–O189": 2.76, "Al37–O197": 3.25}}, {"eV_higher": 0.31, "net_spin_moment_mu_B": 0, "new_bonds_angstrom": {"Al6–H236": 1.7, "Al52–H236": 1.78}}, {"eV_higher": 0.45, "net_spin_moment_mu_B": 0, "new_bonds_angstrom": {"Al13–H236": 1.79, "Al36–H236": 1.75}}, {"eV_higher": 0.73, "net_spin_moment_mu_B": 0, "new_bonds_angstrom": {"Al49–H236": 1.64}}, {"eV_higher": 1.42, "net_spin_moment_mu_B": 0, "new_bonds_angstrom": {"Al23–Al39": 2.58, "Al52–O94": 1.94, "O94–H236": 0.97}, "broken_bonds_angstrom": {"Al23–O94": 3.15, "Al39–O94": 3.06}}, {"eV_higher": 1.63, "net_spin_moment_mu_B": 0, "new_bonds_angstrom": {"Al20–H236": 1.71, "Al38–H236": 1.65}}]}}], "agreement_of_the_functionals": {"formation_energies_of_one_sign": "3 of 3"}, "run_times": ["r²SCAN relaxation in our DFT code, 35 runs (235 to 236 atoms): 40 to 724 s each on 16 vCPUs (AMD EPYC, AMD EPYC 9755, Intel Xeon, Intel Xeon 6975P-C).", "search of the defect's forms with the learned potential PET-MAD, 2 runs (236 atoms): 337 to 504 s each on 16 vCPUs (AMD EPYC).", "r²SCAN single point with a search for lower states in our DFT code, 4 runs (235 to 236 atoms): 67 to 227 s each on 16 vCPUs (AMD EPYC, AMD EPYC 9755, Intel Xeon).", "r²SCAN rough single points on the proposed forms in our DFT code, 5 runs (236 atoms): 23 to 127 s each on 16 vCPUs (AMD EPYC, Intel Xeon, Intel Xeon 6975P-C).", "relaxations with a learned potential, and not DFT, 6 runs (236 atoms): 8 to 19 s each on one shared H100.", "HSE06 relaxation in our DFT code, 2 runs (235 to 470 atoms): 16 to 18 s each on one H200.", "HSE06 single point with a search for lower states in our DFT code (235 atoms): 25 s on one H200.", "HSE06 relaxation in our DFT code, 5 runs (236 atoms): 342 to 2,904 s each on 16 vCPUs (AMD EPYC 9755, Intel Xeon).", "HSE06 single point with a search for lower states in our DFT code, 6 runs (236 atoms): 595 to 3,369 s each on 16 vCPUs (AMD EPYC, Intel Xeon).", "HISS single point with a search for lower states in our DFT code, 3 runs (236 atoms): 973 to 1,705 s each on 16 vCPUs (AMD EPYC, Intel Xeon).", "HISS single point with a search for lower states in our DFT code (235 atoms): 36 s on one H200.", "TASK single point with a search for lower states in our DFT code, 4 runs (235 to 236 atoms): 71 to 381 s each on 16 vCPUs (AMD EPYC, Intel Xeon).", "HSE06 relaxation in our DFT code, 2 runs (471 atoms): 915 to 1,345 s each on 32 vCPUs (AMD EPYC, Intel Xeon).", "HSE06 relaxation in our DFT code (471 atoms): 59 s on one H100."]}